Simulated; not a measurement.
{"material": "amorphous Si₈₇Y₈B₅ oxide", "family": "silicate glasses and oxynitrides", "design": {"base": "Si", "second": "Y", "second_percent": 8, "third": "B", "third_percent": 5, "fourth": null, "fourth_percent": 0, "nitrogen": 0}, "nominal_atomic_percent": {"B": 1.7, "O": 65.93, "Si": 29.64, "Y": 2.73}, "method": "The learned potential PET-MAD-S 1.6 cooled 6 melts of about 100 atoms (starting temperature 4300 to 4500 K) at 120 K/ps, with its pressure corrected to DFT's, to 45% of their starting temperature, and then to 300 K in a few ps. r²SCAN+rVV10 then relaxed each glass's atoms and volume at 0 K. Springs kept the hot anions from pairing. So fast a quench leaves more disorder than a real glass has, and the composition may really crystallise or unmix. VASP then calculated the cells in r²SCAN+rVV10 at one k-point, without spin. A cell counts as relaxed if no force is over 0.15 eV/Å. A learned potential proposes how the ions follow a strain or a field, and directions in which it slides are pinned. That can leave one cell's modulus a fifth too high. The moduli are Voigt's averages, an upper bound. Neighbours are counted within 1.32 times the cation's usual distance to its three nearest anions, and their means are over the cations. The mean bond length averages each kind of bond's median. The formation energy is from the elements' crystals and molecules, whose runs had their own cutoff and k-meshes, with no correction. The electrons' responses are plain r²SCAN's. The spectrum is of independent electrons on a finer mesh, with the empty bands raised by HSE06's shift. Tauc's line is fitted where α is 30,000 to 200,000 per cm, and no gap is given where it ends well below the cells' lowest transitions. The index is at 633 nm, from ε∞ in a finite field, with that spectrum's dispersion.", "check_against_measurements": {"summary": "Against measurements on dense films and bulk glasses of oxides and oxynitrides, this method's mean error, and its root-mean-square error in a change, were: density 1% low and 5% (45 cases); Young's modulus 18% low and 21% (29 cases); index 1% high and 3% (34 cases); dielectric constant κ 3% low and 37% (76 cases); Tauc gap 13% low and 23% (31 cases, and 1 with no value). Over amorphous materials of all sorts, they were 1% high and 2% for 50 bond lengths, and 1% high and 13% for 53 coordination numbers. No formation energy or thermal conductivity was compared.", "properties": {"density": {"bar": "met", "least_change_taken_as_resolved": "12%"}, "Young's modulus": {"bar": "missed, with an error in a change of 21% (23% among films), against a bar of 11% and 64% for predicting no change", "least_change_taken_as_resolved": "26%"}, "refractive index": {"bar": "missed, with an error in a change of 4.1% among films, against a bar of 3.5% and 19% for predicting no change", "least_change_taken_as_resolved": "7%"}, "dielectric constant κ": {"bar": "missed, with an error in a change of 37% (45% among films), against a bar of 15% and 90% for predicting no change", "least_change_taken_as_resolved": "57%"}, "Tauc gap": {"bar": "missed, with an error in a change of 23%, against a bar of 9% and 39% for predicting no change", "least_change_taken_as_resolved": "26%"}, "mean bond length": {"bar": "missed, with an error in a change of 2.7% among films, against a bar of 2% and 22% for predicting no change", "least_change_taken_as_resolved": "4%"}, "mean coordination number": {"bar": "missed, with an error in a change of 13% (15% among films), against a bar of 10% and 69% for predicting no change", "least_change_taken_as_resolved": "17%"}}}, "density_g_per_cm3": {"mean": 2.464, "standard_error": 0.059, "cells": 6}, "youngs_modulus_gpa": {"mean": 63.634, "standard_error": 4.694, "cells": 5}, "refractive_index": {"mean": 1.519, "standard_error": 0.016, "cells": 4}, "static_dielectric_constant": {"mean": 4.881, "standard_error": 0.35, "cells": 4}, "tauc_gap_ev": {"mean": 7.031, "standard_error": 0.208, "cells": 4}, "mean_coordination": {"mean": 4.044, "standard_error": 0.029, "cells": 6}, "mean_bond_length_angstrom": {"mean": 1.675, "standard_error": 0.016, "cells": 6}, "formation_energy_ev_per_atom": {"mean": -2.993, "standard_error": 0.01, "cells": 6}, "reuss_lower_bound_on_youngs_modulus_gpa": 55.914, "neighbours": {"B": {"O": {"number": 2.9, "median_distance_angstrom": 1.372}}, "O": {"B": {"number": 0.073, "median_distance_angstrom": 1.372}, "Si": {"number": 1.806, "median_distance_angstrom": 1.621}, "Y": {"number": 0.209, "median_distance_angstrom": 2.248}}, "Si": {"O": {"number": 4.006, "median_distance_angstrom": 1.621}}, "Y": {"O": {"number": 5.188, "median_distance_angstrom": 2.248}}}, "spectrum": {"note": "Near and below the gap it includes the defect states that so fast a quench leaves.", "photon_energy_ev": [6.0, 6.5, 7.0, 7.5, 8.0, 8.5, 9.0, 9.5, 10.0], "epsilon_2": [0.001, 0.007, 0.026, 0.104, 0.233, 0.479, 0.82, 0.93, 1.168]}, "notes_on_the_results": {"remarks": ["Cell 1 gave no elastic constants. They came out unstable, which this method's noise can cause.", "HSE06's highest filled and lowest empty levels at Γ, which may be a defect's, lie 5.97, 6.51, 6.29, 6.14 eV apart in the cells. It puts the six levels on each side of the gap 1.16 eV further apart, on average, than r²SCAN does.", "Tauc's line is fitted to the cells' mean r²SCAN spectrum of independent electrons, raised by that much, where α is 30,000 to 200,000 cm⁻¹. α first reaches 10,000 cm⁻¹ at 7.20 eV and 100,000 cm⁻¹ at 8.45 eV.", "The cells' own indices are 1.508, 1.494, 1.565, 1.507, and those cells' mean density is 2.509 g/cm³."]}, "run_times": ["melt and quench on the learned potential PET-MAD-S 1.6 (with VASP's single points, to correct its pressure), 6 runs (100 to 102 atoms): 3,310 to 10,684 s each on 4 vCPUs (AMD EPYC, Intel Xeon).", "r²SCAN+rVV10 relaxation in VASP, 6 runs (100 to 102 atoms): 381 to 1,146 s each on 16 vCPUs (AMD EPYC, Intel Xeon).", "r²SCAN response to a field in VASP, 4 runs (100 to 102 atoms): 1,002 to 2,044 s each on 16 vCPUs (AMD EPYC, Intel Xeon).", "r²SCAN+rVV10 force constants in VASP, 4 runs (100 to 102 atoms): 573 to 819 s each on 16 vCPUs (AMD EPYC).", "r²SCAN+rVV10 elastic constants in VASP, with no result: 1,396 s on 16 vCPUs (AMD EPYC).", "HSE06 levels in VASP, 4 runs (100 to 102 atoms): 144 to 745 s each on 16 vCPUs (AMD EPYC).", "r²SCAN optical spectrum in VASP, 4 runs (100 to 102 atoms): 519 to 783 s each on 16 vCPUs (AMD EPYC, Intel Xeon).", "r²SCAN+rVV10 elastic constants in VASP, 5 runs (100 to 102 atoms): 810 to 1,626 s each on 16 vCPUs (AMD EPYC, Intel Xeon).", "r²SCAN response to a field in VASP (again, by damped steps, as the Born charges had missed their sum rule) (100 atoms): 2,376 s on 16 vCPUs (AMD EPYC)."]}